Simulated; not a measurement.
{"formula": "ZrTaOs", "space_group": "Imma", "property": "plasma frequency and Fermi velocity", "method": {"name": "r²SCAN", "program": "The DFT code and BoltzTraP2 26.3.1", "known_error": "In our tests on 28 metals, its plasma frequencies missed the measured ones by 13% in the median and were mostly too high, most of all in the magnets Fe and FeSn, at 1.7 and 2.6 times the measured."}, "notes": ["BoltzTraP2 interpolated the bands from 308 irreducible k-points. The sums over the Fermi surface are at 300 K, without spin–orbit coupling. The plasma frequency is Drude's, unscreened. All electrons are taken to have one mean free path λ, which isn't calculated. Correlations that make electrons heavier are left out."], "structure": {"cell": {"a": 5.514, "b": 5.548, "c": 7.226}, "sites": [["Zr", "4e", 0, 0.25, 0.6348], ["Ta", "4c", 0.25, 0.25, 0.25], ["Os", "4a", 0, 0, 0]], "relaxed_in": "r²SCAN", "starting_structure": "a calculated one from the Alexandria database"}, "values": {"plasma_frequency_eV": 4.01, "rms_fermi_velocity_1e5_m_per_s": 3.86, "resistivity_times_mean_free_path_1e-16_ohm_m2": 12.9, "lowest_plasma_frequency_eV": 3.33, "highest_plasma_frequency_eV": 4.52, "resistivity_times_mean_free_path_along_best_axis_1e-16_ohm_m2": 10.4, "resistivity_times_mean_free_path_along_worst_axis_1e-16_ohm_m2": 18.2}, "ground_state": {"method": "r²SCAN", "program": "dft", "energy_above_hull_meV_per_atom": 12, "magnetic_order": "none"}, "notes_on_the_results": {"notes": ["The plasma frequency is 4.52 eV along a, 4.09 along c and 3.33 along b, with a root mean square of 4.01. On their own k-mesh, these sums have 0.76 states per eV and atom at the Fermi level.", "The resistivity times λ is 10.4 × 10⁻¹⁶ Ω m² along a, 12.1 along c and 18.2 along b, with a harmonic mean of 12.9."]}, "run_times": {"this_property": ["r²SCAN single point with band energies (6 atoms, 432 k-points, bands at 125 k-points): 17 s on 4 vCPUs (Intel Xeon).", "r²SCAN single point with band energies, 2 runs (6 atoms, 432 k-points): 12 s (bands at 308 k-points) and 15 s (bands at 320 k-points) on 16 vCPUs (Intel Xeon).", "BoltzTraP2, band interpolation and Boltzmann transport, 2 runs (6 atoms, 6 bands): 5 s (125 irreducible k-points) and 6 s (308 irreducible k-points) on 4 vCPUs (Intel Xeon).", "Together these used 9.1 vCPU-minutes."]}}